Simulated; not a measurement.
{"material": "amorphous Ge₀.₇B₀.₃O₁.₁₃N₀.₄₈ on 4H-SiC", "family": "amorphous insulators on GaN and silicon carbide", "design": {"channel": "4H-SiC", "host": "Ge", "guest": "B", "share": 0.3, "nitrogen": 0.3}, "what": "one periodic stack of amorphous Ge₀.₇B₀.₃O₁.₁₃N₀.₄₈ and 4H-SiC(0001), with two interfaces", "formula": "B14C120Ge33H24N26O60Si120", "method": "Quenched from the melt with the learned potential PET-MAD, and partly relaxed in r²SCAN with the channel's inner planes held. The barriers use this stack's line-up, HSE06 edges for the channel, and dielectric-dependent PBE0 edges for the vibrating glass. The channel is two mirrored halves, whose backs are capped with hydrogen and face each other across a gap.", "check_against_measurements": {"summary": "Barriers for holes were compared with 18 photoemission values from three groups, mostly of simple oxides on GaN. A change of insulator within one group's values was 0.63 eV off, against 1.03 eV for predicting no change, but among the metal oxides alone it was hardly better than predicting no change. Barriers for electrons failed the same check (1.6 eV off, no better than no change), and oxynitrides, the interface's own dipole and the other properties are unchecked.", "properties": {"barrier for holes": {"bar": "missed, with an error in a change of 0.63 eV, where 0.5 was allowed and predicting no change gives 1.03", "least_change_taken_as_resolved": "0.65 eV"}}, "failed": {"barrier for electrons": "an error in a change of 1.63 eV, against a bar of 0.50 and 1.60 for predicting no change"}}, "known_limit": "Against 12 measured cases on GaN and SiC, ten of this method's conduction edges were within about 0.8 eV, as often high as low. MgO's was about 3 eV too low, and that of an oxide of Al and Ti 1.5 eV too high. So a change in the barrier for electrons between insulators was no better than predicting none.", "caveats": ["By our own rule, a cell is partly crystallised if its cations' strongest Bragg peak is over half a perfect crystal's. Glassy ones have 0.15 to 0.4 of it, and some lie between.", "The hybrid's gaps of these glasses can miss those of real films by about 2 eV either way. Silica's is 9.9 eV against a measured 8.9 (Afanas'ev and Stesmans, 2000), and MgO's barriers on GaN are 2.3 eV for holes and 0.1 for electrons, against a measured 1.2 and 2.8 (Supardan and colleagues, 2019)."], "quench_ps": 13.8, "partly_crystallised": false, "strongest_bragg_peak_of_the_cations": 0.153, "barriers_ev": {"electrons": null, "holes": null}, "r2scan_gap_at_one_k_point_ev": 0.045, "largest_force_left_ev_angstrom": 0.079, "structure_from_learned_potential": {"lattice_angstrom": [[9.228, 5.328, 0.0], [-9.228, 5.328, 0.0], [0.0, 0.0, 47.502]], "sites_fractional": [["Si", 0.9937, 0.4921, 0.5787], ["Si", 0.1632, 0.8317, 0.5806], ["Si", 0.9979, 0.004, 0.5776], ["Si", 0.1688, 0.3357, 0.575], ["Si", 0.3296, 0.6614, 0.5781], ["Si", 0.3329, 0.1744, 0.5768], ["Si", 0.5025, 0.499, 0.5764], ["Si", 0.6662, 0.8315, 0.5768], ["Si", 0.5032, 0.0099, 0.5781], ["Si", 0.6653, 0.332, 0.575], ["Si", 0.833, 0.6671, 0.5756], ["Si", 0.8323, 0.1635, 0.5746], ["C", 0.1616, 0.664, 0.5658], ["C", 0.3307, 0.0009, 0.5661], ["C", 0.1641, 0.1665, 0.5631], ["C", 0.3362, 0.501, 0.5627], ["C", 0.4978, 0.8357, 0.5661], ["C", 0.5008, 0.3336, 0.5623], ["C", 0.6656, 0.6665, 0.5626], ["C", 0.8314, 0.9972, 0.5628], ["C", 0.6678, 0.1673, 0.5622], ["C", 0.8337, 0.4991, 0.5638], ["C", 0.0019, 0.8371, 0.5649], ["C", 0.9994, 0.3327, 0.5631], ["Si", 0.1652, 0.6661, 0.525], ["Si", 0.3323, 0.9995, 0.5251], ["Si", 0.166, 0.1663, 0.5237], ["Si", 0.3342, 0.5005, 0.5237], ["Si", 0.4994, 0.8338, 0.5249], ["Si", 0.4999, 0.3334, 0.5234], ["Si", 0.6661, 0.6665, 0.5236], ["Si", 0.8331, 0.999, 0.5235], ["Si", 0.6664, 0.1663, 0.5232], ["Si", 0.8339, 0.4998, 0.5239], ["Si", 0.0011, 0.8346, 0.5246], ["Si", 1.0, 0.3338, 0.5236], ["C", 0.1667, 0.5, 0.5108], ["C", 0.3333, 0.8333, 0.5108], ["C", 0.1667, 1.0, 0.5108], ["C", 0.3333, 0.3333, 0.5108], ["C", 0.5, 0.6667, 0.5108], ["C", 0.5, 0.1667, 0.5108], ["C", 0.6667, 0.5, 0.5108], ["C", 0.8333, 0.8333, 0.5108], ["C", 0.6667, 1.0, 0.5108], ["C", 0.8333, 0.3333, 0.5108], ["C", 0.0, 0.6667, 0.5108], ["C", 0.0, 0.1667, 0.5108], ["Si", 0.1667, 0.5, 0.4709], ["Si", 0.3333, 0.8333, 0.4709], ["Si", 0.1667, 1.0, 0.4709], ["Si", 0.3333, 0.3333, 0.4709], ["Si", 0.5, 0.6667, 0.4709], ["Si", 0.5, 0.1667, 0.4709], ["Si", 0.6667, 0.5, 0.4709], ["Si", 0.8333, 0.8333, 0.4709], ["Si", 0.6667, 1.0, 0.4709], ["Si", 0.8333, 0.3333, 0.4709], ["Si", 0.0, 0.6667, 0.4709], ["Si", 0.0, 0.1667, 0.4709], ["C", 0.1667, 0.6667, 0.4576], ["C", 0.3333, 0.0, 0.4576], ["C", 0.1667, 0.1667, 0.4576], ["C", 0.3333, 0.5, 0.4576], ["C", 0.5, 0.8333, 0.4576], ["C", 0.5, 0.3333, 0.4576], ["C", 0.6667, 0.6667, 0.4576], ["C", 0.8333, 0.0, 0.4576], ["C", 0.6667, 0.1667, 0.4576], ["C", 0.8333, 0.5, 0.4576], ["C", 0.0, 0.8333, 0.4576], ["C", 0.0, 0.3333, 0.4576], ["Si", 0.1667, 0.6667, 0.4179], ["Si", 0.3333, 0.0, 0.4179], ["Si", 0.1667, 0.1667, 0.4179], ["Si", 0.3333, 0.5, 0.4179], ["Si", 0.5, 0.8333, 0.4179], ["Si", 0.5, 0.3333, 0.4179], ["Si", 0.6667, 0.6667, 0.4179], ["Si", 0.8333, 0.0, 0.4179], ["Si", 0.6667, 0.1667, 0.4179], ["Si", 0.8333, 0.5, 0.4179], ["Si", 0.0, 0.8333, 0.4179], ["Si", 0.0, 0.3333, 0.4179], ["C", 1.0, 0.5, 0.4048], ["C", 0.1667, 0.8333, 0.4048], ["C", 0.0, 0.0, 0.4048], ["C", 0.1667, 0.3333, 0.4048], ["C", 0.3333, 0.6667, 0.4048], ["C", 0.3333, 0.1667, 0.4048], ["C", 0.5, 0.5, 0.4048], ["C", 0.6667, 0.8333, 0.4048], ["C", 0.5, 1.0, 0.4048], ["C", 0.6667, 0.3333, 0.4048], ["C", 0.8333, 0.6667, 0.4048], ["C", 0.8333, 0.1667, 0.4048], ["Si", 1.0, 0.5, 0.3649], ["Si", 0.1667, 0.8333, 0.3649], ["Si", 0.0, 0.0, 0.3649], ["Si", 0.1667, 0.3333, 0.3649], ["Si", 0.3333, 0.6667, 0.3649], ["Si", 0.3333, 0.1667, 0.3649], ["Si", 0.5, 0.5, 0.3649], ["Si", 0.6667, 0.8333, 0.3649], ["Si", 0.5, 1.0, 0.3649], ["Si", 0.6667, 0.3333, 0.3649], ["Si", 0.8333, 0.6667, 0.3649], ["Si", 0.8333, 0.1667, 0.3649], ["C", 0.1667, 0.6667, 0.3516], ["C", 0.3333, 0.0, 0.3516], ["C", 0.1667, 0.1667, 0.3516], ["C", 0.3333, 0.5, 0.3516], ["C", 0.5, 0.8333, 0.3516], ["C", 0.5, 0.3333, 0.3516], ["C", 0.6667, 0.6667, 0.3516], ["C", 0.8333, 0.0, 0.3516], ["C", 0.6667, 0.1667, 0.3516], ["C", 0.8333, 0.5, 0.3516], ["C", 0.0, 0.8333, 0.3516], ["C", 0.0, 0.3333, 0.3516], ["H", 0.1667, 0.6667, 0.3291], ["H", 0.3333, 0.0, 0.3291], ["H", 0.1667, 0.1667, 0.3291], ["H", 0.3333, 0.5, 0.3291], ["H", 0.5, 0.8333, 0.3291], ["H", 0.5, 0.3333, 0.3291], ["H", 0.6667, 0.6667, 0.3291], ["H", 0.8333, 0.0, 0.3291], ["H", 0.6667, 0.1667, 0.3291], ["H", 0.8333, 0.5, 0.3291], ["H", 0.0, 0.8333, 0.3291], ["H", 0.0, 0.3333, 0.3291], ["Si", 0.0034, 0.5056, 0.9998], ["Si", 0.1692, 0.8333, 0.0003], ["Si", 0.0014, 0.0027, 0.9986], ["Si", 0.1672, 0.3326, 0.9989], ["Si", 0.339, 0.6705, 0.9995], ["Si", 0.3349, 0.1685, 0.0008], ["Si", 0.4968, 0.5041, 0.9997], ["Si", 0.6685, 0.8351, 0.0007], ["Si", 0.506, 0.0077, 0.0002], ["Si", 0.6772, 0.3643, 0.0004], ["Si", 0.8187, 0.6448, 0.0012], ["Si", 0.8224, 0.169, 0.996], ["C", 0.1708, 0.6682, 0.0133], ["C", 0.3351, 0.0019, 0.0135], ["C", 0.1666, 0.1667, 0.0138], ["C", 0.3299, 0.5005, 0.0133], ["C", 0.5035, 0.8386, 0.0141], ["C", 0.4994, 0.3382, 0.013], ["C", 0.6647, 0.6671, 0.0142], ["C", 0.8346, 0.0067, 0.0112], ["C", 0.6678, 0.1795, 0.0118], ["C", 0.8451, 0.5027, 0.0175], ["C", 0.9944, 0.8283, 0.0103], ["C", 0.9972, 0.3322, 0.0101], ["Si", 0.1673, 0.6666, 0.0528], ["Si", 0.3338, 0.0001, 0.053], ["Si", 0.1666, 0.1668, 0.053], ["Si", 0.3326, 0.5001, 0.0527], ["Si", 0.5003, 0.834, 0.0531], ["Si", 0.5, 0.3342, 0.0529], ["Si", 0.666, 0.6666, 0.0532], ["Si", 0.8338, 0.0022, 0.052], ["Si", 0.6675, 0.1697, 0.0522], ["Si", 0.8353, 0.5001, 0.0549], ["Si", 0.9984, 0.8319, 0.052], ["Si", 0.9987, 0.3325, 0.0517], ["C", 0.1667, 0.5, 0.0661], ["C", 0.3333, 0.8333, 0.0661], ["C", 0.1667, 1.0, 0.0661], ["C", 0.3333, 0.3333, 0.0661], ["C", 0.5, 0.6667, 0.0661], ["C", 0.5, 0.1667, 0.0661], ["C", 0.6667, 0.5, 0.0661], ["C", 0.8333, 0.8333, 0.0661], ["C", 0.6667, 1.0, 0.0661], ["C", 0.8333, 0.3333, 0.0661], ["C", 0.0, 0.6667, 0.0661], ["C", 0.0, 0.1667, 0.0661], ["Si", 0.1667, 0.5, 0.106], ["Si", 0.3333, 0.8333, 0.106], ["Si", 0.1667, 1.0, 0.106], ["Si", 0.3333, 0.3333, 0.106], ["Si", 0.5, 0.6667, 0.106], ["Si", 0.5, 0.1667, 0.106], ["Si", 0.6667, 0.5, 0.106], ["Si", 0.8333, 0.8333, 0.106], ["Si", 0.6667, 1.0, 0.106], ["Si", 0.8333, 0.3333, 0.106], ["Si", 0.0, 0.6667, 0.106], ["Si", 0.0, 0.1667, 0.106], ["C", 0.1667, 0.6667, 0.1193], ["C", 0.3333, 0.0, 0.1193], ["C", 0.1667, 0.1667, 0.1193], ["C", 0.3333, 0.5, 0.1193], ["C", 0.5, 0.8333, 0.1193], ["C", 0.5, 0.3333, 0.1193], ["C", 0.6667, 0.6667, 0.1193], ["C", 0.8333, 0.0, 0.1193], ["C", 0.6667, 0.1667, 0.1193], ["C", 0.8333, 0.5, 0.1193], ["C", 0.0, 0.8333, 0.1193], ["C", 0.0, 0.3333, 0.1193], ["Si", 0.1667, 0.6667, 0.159], ["Si", 0.3333, 0.0, 0.159], ["Si", 0.1667, 0.1667, 0.159], ["Si", 0.3333, 0.5, 0.159], ["Si", 0.5, 0.8333, 0.159], ["Si", 0.5, 0.3333, 0.159], ["Si", 0.6667, 0.6667, 0.159], ["Si", 0.8333, 0.0, 0.159], ["Si", 0.6667, 0.1667, 0.159], ["Si", 0.8333, 0.5, 0.159], ["Si", 0.0, 0.8333, 0.159], ["Si", 0.0, 0.3333, 0.159], ["C", 1.0, 0.5, 0.1722], ["C", 0.1667, 0.8333, 0.1722], ["C", 0.0, 0.0, 0.1722], ["C", 0.1667, 0.3333, 0.1722], ["C", 0.3333, 0.6667, 0.1722], ["C", 0.3333, 0.1667, 0.1722], ["C", 0.5, 0.5, 0.1722], ["C", 0.6667, 0.8333, 0.1722], ["C", 0.5, 1.0, 0.1722], ["C", 0.6667, 0.3333, 0.1722], ["C", 0.8333, 0.6667, 0.1722], ["C", 0.8333, 0.1667, 0.1722], ["Si", 1.0, 0.5, 0.212], ["Si", 0.1667, 0.8333, 0.212], ["Si", 0.0, 0.0, 0.212], ["Si", 0.1667, 0.3333, 0.212], ["Si", 0.3333, 0.6667, 0.212], ["Si", 0.3333, 0.1667, 0.212], ["Si", 0.5, 0.5, 0.212], ["Si", 0.6667, 0.8333, 0.212], ["Si", 0.5, 1.0, 0.212], ["Si", 0.6667, 0.3333, 0.212], ["Si", 0.8333, 0.6667, 0.212], ["Si", 0.8333, 0.1667, 0.212], ["C", 0.1667, 0.6667, 0.2253], ["C", 0.3333, 0.0, 0.2253], ["C", 0.1667, 0.1667, 0.2253], ["C", 0.3333, 0.5, 0.2253], ["C", 0.5, 0.8333, 0.2253], ["C", 0.5, 0.3333, 0.2253], ["C", 0.6667, 0.6667, 0.2253], ["C", 0.8333, 0.0, 0.2253], ["C", 0.6667, 0.1667, 0.2253], ["C", 0.8333, 0.5, 0.2253], ["C", 0.0, 0.8333, 0.2253], ["C", 0.0, 0.3333, 0.2253], ["H", 0.1667, 0.6667, 0.2478], ["H", 0.3333, 0.0, 0.2478], ["H", 0.1667, 0.1667, 0.2478], ["H", 0.3333, 0.5, 0.2478], ["H", 0.5, 0.8333, 0.2478], ["H", 0.5, 0.3333, 0.2478], ["H", 0.6667, 0.6667, 0.2478], ["H", 0.8333, 0.0, 0.2478], ["H", 0.6667, 0.1667, 0.2478], ["H", 0.8333, 0.5, 0.2478], ["H", 0.0, 0.8333, 0.2478], ["H", 0.0, 0.3333, 0.2478], ["O", 0.6083, 0.7815, 0.7188], ["N", 0.3607, 0.6868, 0.9634], ["N", 0.5501, 0.6471, 0.857], ["N", 0.188, 0.8602, 0.8308], ["N", 0.2084, 0.9162, 0.778], ["N", 0.8231, 0.0354, 0.6692], ["O", 0.8525, 0.7828, 0.8367], ["B", 0.1517, 0.8657, 0.6426], ["Ge", 0.6866, 0.2871, 0.8988], ["N", 0.3609, 0.5032, 0.7353], ["Ge", 0.532, 0.6828, 0.947], ["O", 0.0901, 0.0687, 0.869], ["B", 0.0115, 0.5732, 0.939], ["O", 0.0755, 0.0576, 0.8137], ["O", 0.1091, 0.4324, 0.741], ["N", 0.6921, 0.2138, 0.6511], ["B", 0.8091, 0.0634, 0.7522], ["O", 0.1426, 0.9449, 0.7197], ["O", 0.3776, 0.3382, 0.8608], ["Ge", 0.656, 0.052, 0.6724], ["Ge", 0.6905, 0.7949, 0.8355], ["B", 0.2279, 0.1051, 0.6623], ["Ge", 0.8752, 0.4267, 0.7998], ["Ge", 0.2197, 0.0223, 0.8088], ["O", 0.678, 0.8225, 0.6112], ["O", 0.0243, 0.0209, 0.9643], ["O", 0.6272, 0.3683, 0.923], ["Ge", 0.8817, 0.3605, 0.6465], ["O", 0.8688, 0.3864, 0.8943], ["O", 0.3387, 0.7413, 0.706], ["O", 0.6644, 0.3161, 0.6094], ["O", 0.3158, 0.4555, 0.6539], ["N", 0.1912, 0.6254, 0.6587], ["O", 0.9826, 0.4624, 0.6137], ["Ge", 0.0066, 0.8722, 0.6933], ["Ge", 0.2468, 0.329, 0.889], ["B", 0.9823, 0.7739, 0.9184], ["Ge", 0.4739, 0.8232, 0.7935], ["B", 0.1281, 0.4755, 0.8356], ["N", 0.626, 0.1083, 0.9155], ["O", 0.5305, 0.7096, 0.6661], ["O", 0.3399, 0.512, 0.8998], ["Ge", 0.422, 0.6955, 0.7322], ["N", 0.4916, 0.4928, 0.7993], ["N", 0.0181, 0.2952, 0.6526], ["Ge", 0.2569, 0.027, 0.7473], ["Ge", 0.3829, 0.7426, 0.6703], ["N", 0.0348, 0.9015, 0.9084], ["B", 0.2072, 0.4064, 0.7277], ["N", 0.7294, 0.5079, 0.9746], ["N", 0.4291, 0.8284, 0.8711], ["O", 0.8091, 0.9363, 0.7516], ["O", 0.8895, 0.3635, 0.7648], ["Ge", 0.1557, 0.7486, 0.7979], ["Ge", 0.3736, 0.3547, 0.6339], ["B", 0.6197, 0.1878, 0.624], ["O", 0.0327, 0.4158, 0.8151], ["N", 0.0818, 0.0561, 0.6737], ["N", 0.5138, 0.0067, 0.9639], ["O", 0.9832, 0.62, 0.79], ["Ge", 0.3472, 0.842, 0.9512], ["N", 0.5196, 0.5012, 0.6127], ["N", 0.4409, 0.8337, 0.7565], ["O", 0.1662, 0.3005, 0.7076], ["Ge", 0.4624, 0.9751, 0.8964], ["O", 0.6379, 0.3253, 0.865], ["Ge", 0.9618, 0.9733, 0.8423], ["N", 0.6513, 0.6611, 0.7573], ["O", 0.7976, 0.9808, 0.8462], ["O", 0.48, 0.5145, 0.9659], ["Ge", 0.4313, 0.3097, 0.7839], ["O", 0.343, 0.2424, 0.6637], ["Ge", 0.9164, 0.1008, 0.634], ["O", 0.5276, 0.0559, 0.6118], ["Ge", 0.4582, 0.6876, 0.8852], ["Ge", 0.6651, 0.697, 0.6882], ["B", 0.0632, 0.6372, 0.6655], ["O", 0.5848, 0.5133, 0.7003], ["O", 0.4359, 0.0888, 0.7364], ["O", 0.1695, 0.3169, 0.9644], ["O", 0.1473, 0.8162, 0.6151], ["O", 0.312, 0.8836, 0.9182], ["O", 0.5236, 0.7825, 0.9169], ["Ge", 0.0514, 0.461, 0.89], ["Ge", 0.023, 0.1837, 0.685], ["O", 0.9298, 0.5101, 0.6679], ["Ge", 0.4636, 0.224, 0.8513], ["O", 0.5001, 0.963, 0.8164], ["O", 0.7573, 0.6901, 0.658], ["O", 0.6546, 0.647, 0.9252], ["O", 0.9982, 0.5166, 0.9654], ["B", 0.9716, 0.3283, 0.7499], ["N", 0.9227, 0.6375, 0.9296], ["N", 0.4019, 0.1918, 0.8146], ["O", 0.2888, 0.6926, 0.803], ["O", 0.6725, 0.8278, 0.9668], ["O", 0.8245, 0.6642, 0.6092], ["O", 0.189, 0.832, 0.9665], ["O", 0.8265, 0.1521, 0.6089], ["O", 0.2466, 0.0077, 0.6471], ["O", 0.1773, 0.3431, 0.6091], ["Ge", 0.365, 0.9027, 0.8437], ["O", 0.5435, 0.3609, 0.7541], ["O", 0.2663, 0.1822, 0.7659], ["O", 0.1161, 0.5549, 0.8584], ["N", 0.8292, 0.7933, 0.7106], ["O", 0.6948, 0.0755, 0.7634], ["O", 0.3376, 0.2092, 0.6098], ["O", 0.0732, 0.309, 0.8867], ["B", 0.6424, 0.0926, 0.9471], ["O", 0.1089, 0.568, 0.9206], ["Ge", 0.1818, 0.1702, 0.9496], ["Ge", 0.5374, 0.4995, 0.7354], ["B", 0.1048, 0.038, 0.8967], ["Ge", 0.7224, 0.5409, 0.9378], ["O", 0.9292, 0.1857, 0.7419], ["N", 0.4034, 0.0543, 0.8681], ["B", 0.7401, 0.8036, 0.7374], ["Ge", 0.1919, 0.4853, 0.6351], ["O", 0.651, 0.0718, 0.7087], ["O", 0.244, 0.4495, 0.8376], ["Ge", 0.5476, 0.0155, 0.7398], ["O", 0.4799, 0.9277, 0.661], ["O", 0.3162, 0.6377, 0.6116], ["N", 0.0695, 0.7773, 0.6668], ["O", 0.7779, 0.1613, 0.9611], ["B", 0.5899, 0.6398, 0.7847], ["Ge", 0.6759, 0.6661, 0.6261], ["N", 0.6039, 0.7641, 0.8013], ["Ge", 0.4234, 0.4957, 0.8348], ["O", 0.9934, 0.021, 0.6124], ["N", 0.2055, 0.1733, 0.912], ["O", 0.3296, 0.1708, 0.9663]]}, "structure_after_r2scan": {"lattice_angstrom": [[9.228, 5.328, 0.0], [-9.228, 5.328, 0.0], [0.0, 0.0, 47.502]], "sites_fractional": [["Si", 0.9931, 0.4903, 0.5786], ["Si", 0.1642, 0.8305, 0.5803], ["Si", 0.9982, 0.0024, 0.5772], ["Si", 0.1669, 0.3341, 0.5744], ["Si", 0.3303, 0.6596, 0.5782], ["Si", 0.3317, 0.1726, 0.577], ["Si", 0.5023, 0.4971, 0.5766], ["Si", 0.6663, 0.8304, 0.5769], ["Si", 0.5028, 0.0073, 0.5782], ["Si", 0.6646, 0.3297, 0.5755], ["Si", 0.8338, 0.6661, 0.5756], ["Si", 0.832, 0.1624, 0.574], ["C", 0.1624, 0.6626, 0.566], ["C", 0.331, 0.0, 0.5662], ["C", 0.1639, 0.1652, 0.5629], ["C", 0.3362, 0.4994, 0.5628], ["C", 0.4978, 0.8339, 0.5662], ["C", 0.5002, 0.3317, 0.5628], ["C", 0.6656, 0.6651, 0.5629], ["C", 0.8311, 0.9957, 0.5628], ["C", 0.667, 0.1656, 0.5622], ["C", 0.8326, 0.4974, 0.564], ["C", 0.0022, 0.8355, 0.5648], ["C", 0.998, 0.3314, 0.5626], ["Si", 0.1654, 0.6657, 0.5251], ["Si", 0.3325, 0.9997, 0.5251], ["Si", 0.166, 0.166, 0.5237], ["Si", 0.3345, 0.5003, 0.5237], ["Si", 0.4994, 0.8336, 0.5249], ["Si", 0.5, 0.3332, 0.5236], ["Si", 0.6659, 0.6662, 0.5237], ["Si", 0.833, 0.9988, 0.5235], ["Si", 0.6664, 0.1663, 0.5233], ["Si", 0.8336, 0.4993, 0.5241], ["Si", 0.0013, 0.8345, 0.5245], ["Si", 0.9997, 0.3337, 0.5235], ["C", 0.1667, 0.5, 0.5108], ["C", 0.3333, 0.8333, 0.5108], ["C", 0.1667, 1.0, 0.5108], ["C", 0.3333, 0.3333, 0.5108], ["C", 0.5, 0.6667, 0.5108], ["C", 0.5, 0.1667, 0.5108], ["C", 0.6667, 0.5, 0.5108], ["C", 0.8333, 0.8333, 0.5108], ["C", 0.6667, 1.0, 0.5108], ["C", 0.8333, 0.3333, 0.5108], ["C", 0.0, 0.6667, 0.5108], ["C", 0.0, 0.1667, 0.5108], ["Si", 0.1667, 0.5, 0.4709], ["Si", 0.3333, 0.8333, 0.4709], ["Si", 0.1667, 1.0, 0.4709], ["Si", 0.3333, 0.3333, 0.4709], ["Si", 0.5, 0.6667, 0.4709], ["Si", 0.5, 0.1667, 0.4709], ["Si", 0.6667, 0.5, 0.4709], ["Si", 0.8333, 0.8333, 0.4709], ["Si", 0.6667, 1.0, 0.4709], ["Si", 0.8333, 0.3333, 0.4709], ["Si", 0.0, 0.6667, 0.4709], ["Si", 0.0, 0.1667, 0.4709], ["C", 0.1667, 0.6667, 0.4576], ["C", 0.3333, 0.0, 0.4576], ["C", 0.1667, 0.1667, 0.4576], ["C", 0.3333, 0.5, 0.4576], ["C", 0.5, 0.8333, 0.4576], ["C", 0.5, 0.3333, 0.4576], ["C", 0.6667, 0.6667, 0.4576], ["C", 0.8333, 0.0, 0.4576], ["C", 0.6667, 0.1667, 0.4576], ["C", 0.8333, 0.5, 0.4576], ["C", 0.0, 0.8333, 0.4576], ["C", 0.0, 0.3333, 0.4576], ["Si", 0.1667, 0.6667, 0.4179], ["Si", 0.3333, 0.0, 0.4179], ["Si", 0.1667, 0.1667, 0.4179], ["Si", 0.3333, 0.5, 0.4179], ["Si", 0.5, 0.8333, 0.4179], ["Si", 0.5, 0.3333, 0.4179], ["Si", 0.6667, 0.6667, 0.4179], ["Si", 0.8333, 0.0, 0.4179], ["Si", 0.6667, 0.1667, 0.4179], ["Si", 0.8333, 0.5, 0.4179], ["Si", 0.0, 0.8333, 0.4179], ["Si", 0.0, 0.3333, 0.4179], ["C", 1.0, 0.5, 0.4048], ["C", 0.1667, 0.8333, 0.4048], ["C", 0.0, 0.0, 0.4048], ["C", 0.1667, 0.3333, 0.4048], ["C", 0.3333, 0.6667, 0.4048], ["C", 0.3333, 0.1667, 0.4048], ["C", 0.5, 0.5, 0.4048], ["C", 0.6667, 0.8333, 0.4048], ["C", 0.5, 1.0, 0.4048], ["C", 0.6667, 0.3333, 0.4048], ["C", 0.8333, 0.6667, 0.4048], ["C", 0.8333, 0.1667, 0.4048], ["Si", 1.0, 0.5, 0.3649], ["Si", 0.1667, 0.8333, 0.3649], ["Si", 0.0, 0.0, 0.3649], ["Si", 0.1667, 0.3333, 0.3649], ["Si", 0.3333, 0.6667, 0.3649], ["Si", 0.3333, 0.1667, 0.3649], ["Si", 0.5, 0.5, 0.3649], ["Si", 0.6667, 0.8333, 0.3649], ["Si", 0.5, 1.0, 0.3649], ["Si", 0.6667, 0.3333, 0.3649], ["Si", 0.8333, 0.6667, 0.3649], ["Si", 0.8333, 0.1667, 0.3649], ["C", 0.1667, 0.6667, 0.3516], ["C", 0.3333, 0.0, 0.3516], ["C", 0.1667, 0.1667, 0.3516], ["C", 0.3333, 0.5, 0.3516], ["C", 0.5, 0.8333, 0.3516], ["C", 0.5, 0.3333, 0.3516], ["C", 0.6667, 0.6667, 0.3516], ["C", 0.8333, 0.0, 0.3516], ["C", 0.6667, 0.1667, 0.3516], ["C", 0.8333, 0.5, 0.3516], ["C", 0.0, 0.8333, 0.3516], ["C", 0.0, 0.3333, 0.3516], ["H", 0.1667, 0.6667, 0.3291], ["H", 0.3333, 0.0, 0.3291], ["H", 0.1667, 0.1667, 0.3291], ["H", 0.3333, 0.5, 0.3291], ["H", 0.5, 0.8333, 0.3291], ["H", 0.5, 0.3333, 0.3291], ["H", 0.6667, 0.6667, 0.3291], ["H", 0.8333, 0.0, 0.3291], ["H", 0.6667, 0.1667, 0.3291], ["H", 0.8333, 0.5, 0.3291], ["H", 0.0, 0.8333, 0.3291], ["H", 0.0, 0.3333, 0.3291], ["Si", 0.0036, 0.5038, 0.9998], ["Si", 0.1688, 0.8323, 0.0002], ["Si", 0.001, 0.0012, 0.9988], ["Si", 0.1667, 0.3311, 0.9989], ["Si", 0.3387, 0.6686, 0.9995], ["Si", 0.3348, 0.1669, 0.0009], ["Si", 0.4962, 0.5021, 0.0001], ["Si", 0.6689, 0.8335, 0.0008], ["Si", 0.5055, 0.0054, 0.0004], ["Si", 0.6769, 0.3617, 0.0007], ["Si", 0.82, 0.6456, 0.0015], ["Si", 0.8228, 0.1673, 0.9962], ["C", 0.1701, 0.6669, 0.0131], ["C", 0.3348, 0.0004, 0.0134], ["C", 0.1666, 0.1656, 0.0137], ["C", 0.3292, 0.4988, 0.0133], ["C", 0.5035, 0.8367, 0.014], ["C", 0.4989, 0.3365, 0.0131], ["C", 0.6643, 0.6656, 0.0144], ["C", 0.8342, 0.0049, 0.0113], ["C", 0.6674, 0.1782, 0.0118], ["C", 0.8454, 0.5014, 0.0174], ["C", 0.9948, 0.8277, 0.0104], ["C", 0.9971, 0.331, 0.0101], ["Si", 0.1674, 0.6663, 0.0528], ["Si", 0.3338, 0.9999, 0.053], ["Si", 0.1666, 0.1667, 0.0529], ["Si", 0.3324, 0.4998, 0.0528], ["Si", 0.5004, 0.8337, 0.0531], ["Si", 0.4999, 0.3337, 0.053], ["Si", 0.6661, 0.6665, 0.0534], ["Si", 0.8338, 0.0019, 0.0521], ["Si", 0.6672, 0.1697, 0.0524], ["Si", 0.8356, 0.5001, 0.055], ["Si", 0.9984, 0.8317, 0.0521], ["Si", 0.9988, 0.3323, 0.0517], ["C", 0.1667, 0.5, 0.0661], ["C", 0.3333, 0.8333, 0.0661], ["C", 0.1667, 1.0, 0.0661], ["C", 0.3333, 0.3333, 0.0661], ["C", 0.5, 0.6667, 0.0661], ["C", 0.5, 0.1667, 0.0661], ["C", 0.6667, 0.5, 0.0661], ["C", 0.8333, 0.8333, 0.0661], ["C", 0.6667, 1.0, 0.0661], ["C", 0.8333, 0.3333, 0.0661], ["C", 0.0, 0.6667, 0.0661], ["C", 0.0, 0.1667, 0.0661], ["Si", 0.1667, 0.5, 0.106], ["Si", 0.3333, 0.8333, 0.106], ["Si", 0.1667, 1.0, 0.106], ["Si", 0.3333, 0.3333, 0.106], ["Si", 0.5, 0.6667, 0.106], ["Si", 0.5, 0.1667, 0.106], ["Si", 0.6667, 0.5, 0.106], ["Si", 0.8333, 0.8333, 0.106], ["Si", 0.6667, 1.0, 0.106], ["Si", 0.8333, 0.3333, 0.106], ["Si", 0.0, 0.6667, 0.106], ["Si", 0.0, 0.1667, 0.106], ["C", 0.1667, 0.6667, 0.1193], ["C", 0.3333, 0.0, 0.1193], ["C", 0.1667, 0.1667, 0.1193], ["C", 0.3333, 0.5, 0.1193], ["C", 0.5, 0.8333, 0.1193], ["C", 0.5, 0.3333, 0.1193], ["C", 0.6667, 0.6667, 0.1193], ["C", 0.8333, 0.0, 0.1193], ["C", 0.6667, 0.1667, 0.1193], ["C", 0.8333, 0.5, 0.1193], ["C", 0.0, 0.8333, 0.1193], ["C", 0.0, 0.3333, 0.1193], ["Si", 0.1667, 0.6667, 0.159], ["Si", 0.3333, 0.0, 0.159], ["Si", 0.1667, 0.1667, 0.159], ["Si", 0.3333, 0.5, 0.159], ["Si", 0.5, 0.8333, 0.159], ["Si", 0.5, 0.3333, 0.159], ["Si", 0.6667, 0.6667, 0.159], ["Si", 0.8333, 0.0, 0.159], ["Si", 0.6667, 0.1667, 0.159], ["Si", 0.8333, 0.5, 0.159], ["Si", 0.0, 0.8333, 0.159], ["Si", 0.0, 0.3333, 0.159], ["C", 1.0, 0.5, 0.1722], ["C", 0.1667, 0.8333, 0.1722], ["C", 0.0, 0.0, 0.1722], ["C", 0.1667, 0.3333, 0.1722], ["C", 0.3333, 0.6667, 0.1722], ["C", 0.3333, 0.1667, 0.1722], ["C", 0.5, 0.5, 0.1722], ["C", 0.6667, 0.8333, 0.1722], ["C", 0.5, 1.0, 0.1722], ["C", 0.6667, 0.3333, 0.1722], ["C", 0.8333, 0.6667, 0.1722], ["C", 0.8333, 0.1667, 0.1722], ["Si", 1.0, 0.5, 0.212], ["Si", 0.1667, 0.8333, 0.212], ["Si", 0.0, 0.0, 0.212], ["Si", 0.1667, 0.3333, 0.212], ["Si", 0.3333, 0.6667, 0.212], ["Si", 0.3333, 0.1667, 0.212], ["Si", 0.5, 0.5, 0.212], ["Si", 0.6667, 0.8333, 0.212], ["Si", 0.5, 1.0, 0.212], ["Si", 0.6667, 0.3333, 0.212], ["Si", 0.8333, 0.6667, 0.212], ["Si", 0.8333, 0.1667, 0.212], ["C", 0.1667, 0.6667, 0.2253], ["C", 0.3333, 0.0, 0.2253], ["C", 0.1667, 0.1667, 0.2253], ["C", 0.3333, 0.5, 0.2253], ["C", 0.5, 0.8333, 0.2253], ["C", 0.5, 0.3333, 0.2253], ["C", 0.6667, 0.6667, 0.2253], ["C", 0.8333, 0.0, 0.2253], ["C", 0.6667, 0.1667, 0.2253], ["C", 0.8333, 0.5, 0.2253], ["C", 0.0, 0.8333, 0.2253], ["C", 0.0, 0.3333, 0.2253], ["H", 0.1667, 0.6667, 0.2478], ["H", 0.3333, 0.0, 0.2478], ["H", 0.1667, 0.1667, 0.2478], ["H", 0.3333, 0.5, 0.2478], ["H", 0.5, 0.8333, 0.2478], ["H", 0.5, 0.3333, 0.2478], ["H", 0.6667, 0.6667, 0.2478], ["H", 0.8333, 0.0, 0.2478], ["H", 0.6667, 0.1667, 0.2478], ["H", 0.8333, 0.5, 0.2478], ["H", 0.0, 0.8333, 0.2478], ["H", 0.0, 0.3333, 0.2478], ["O", 0.6135, 0.7685, 0.7196], ["N", 0.361, 0.6833, 0.9632], ["N", 0.5601, 0.6368, 0.8579], ["N", 0.1913, 0.852, 0.831], ["N", 0.2033, 0.9045, 0.778], ["N", 0.8297, 0.028, 0.668], ["O", 0.8597, 0.7746, 0.8364], ["B", 0.1612, 0.863, 0.6425], ["Ge", 0.6873, 0.2783, 0.8986], ["N", 0.3667, 0.4894, 0.7356], ["Ge", 0.5319, 0.679, 0.9474], ["O", 0.0962, 0.0624, 0.8689], ["B", 0.0088, 0.5632, 0.9385], ["O", 0.0779, 0.0501, 0.8137], ["O", 0.1184, 0.416, 0.746], ["N", 0.6945, 0.2067, 0.6514], ["B", 0.816, 0.0473, 0.7569], ["O", 0.1544, 0.9265, 0.7192], ["O", 0.375, 0.3266, 0.8607], ["Ge", 0.6642, 0.0468, 0.6727], ["Ge", 0.6962, 0.7844, 0.836], ["B", 0.2459, 0.1026, 0.6634], ["Ge", 0.9132, 0.4259, 0.7984], ["Ge", 0.2206, 0.0136, 0.8089], ["O", 0.6784, 0.821, 0.6115], ["O", 0.0217, 0.0176, 0.9643], ["O", 0.6373, 0.362, 0.9239], ["Ge", 0.8827, 0.3569, 0.646], ["O", 0.8643, 0.3658, 0.8882], ["O", 0.3385, 0.7234, 0.7064], ["O", 0.6621, 0.3096, 0.6101], ["O", 0.31, 0.4352, 0.6538], ["N", 0.1949, 0.6179, 0.6584], ["O", 0.9806, 0.4595, 0.6137], ["Ge", 0.0169, 0.8681, 0.6928], ["Ge", 0.2486, 0.3218, 0.8895], ["B", 0.9836, 0.7657, 0.9173], ["Ge", 0.4746, 0.8083, 0.7935], ["B", 0.14, 0.4707, 0.8358], ["N", 0.6274, 0.1008, 0.9156], ["O", 0.5283, 0.6928, 0.6668], ["O", 0.3448, 0.5039, 0.9004], ["Ge", 0.4261, 0.6818, 0.7322], ["N", 0.4985, 0.4795, 0.7999], ["N", 0.0186, 0.2907, 0.6521], ["Ge", 0.2635, 0.0149, 0.7471], ["Ge", 0.3855, 0.7327, 0.6705], ["N", 0.0343, 0.8939, 0.908], ["B", 0.2114, 0.3932, 0.7294], ["N", 0.7313, 0.5083, 0.9748], ["N", 0.4323, 0.8156, 0.8708], ["O", 0.8097, 0.9187, 0.7539], ["O", 0.8908, 0.3534, 0.7648], ["Ge", 0.1624, 0.7449, 0.7984], ["Ge", 0.387, 0.3492, 0.635], ["B", 0.6197, 0.1808, 0.6244], ["O", 0.0458, 0.3951, 0.8144], ["N", 0.1003, 0.0563, 0.6751], ["N", 0.5127, 0.0036, 0.9638], ["O", 0.9822, 0.6112, 0.7929], ["Ge", 0.3464, 0.8386, 0.9515], ["N", 0.5243, 0.499, 0.6134], ["N", 0.4476, 0.8215, 0.7565], ["O", 0.1587, 0.2951, 0.708], ["Ge", 0.4666, 0.9616, 0.8968], ["O", 0.6312, 0.3198, 0.8656], ["Ge", 0.9669, 0.9651, 0.8429], ["N", 0.6562, 0.6471, 0.7579], ["O", 0.8013, 0.971, 0.8462], ["O", 0.4817, 0.5112, 0.9662], ["Ge", 0.4348, 0.2973, 0.7839], ["O", 0.3655, 0.2388, 0.6648], ["Ge", 0.9155, 0.0989, 0.6325], ["O", 0.5277, 0.0492, 0.6122], ["Ge", 0.4654, 0.6782, 0.8855], ["Ge", 0.6709, 0.6908, 0.6885], ["B", 0.068, 0.631, 0.6652], ["O", 0.5981, 0.5067, 0.7007], ["O", 0.4453, 0.077, 0.7384], ["O", 0.1693, 0.3147, 0.9642], ["O", 0.1518, 0.8166, 0.6148], ["O", 0.3119, 0.8704, 0.9175], ["O", 0.5278, 0.7782, 0.9167], ["Ge", 0.0483, 0.451, 0.8886], ["Ge", 0.0311, 0.1789, 0.6828], ["O", 0.9337, 0.5048, 0.6681], ["Ge", 0.4587, 0.2101, 0.8521], ["O", 0.4983, 0.9485, 0.816], ["O", 0.7623, 0.69, 0.658], ["O", 0.6525, 0.6392, 0.925], ["O", 0.9966, 0.5115, 0.9652], ["B", 0.9841, 0.3103, 0.7545], ["N", 0.9227, 0.6281, 0.9284], ["N", 0.4022, 0.1798, 0.8149], ["O", 0.2844, 0.6769, 0.8017], ["O", 0.6732, 0.8236, 0.9668], ["O", 0.8282, 0.6657, 0.6093], ["O", 0.1885, 0.8297, 0.9662], ["O", 0.8248, 0.1507, 0.6085], ["O", 0.2606, 0.003, 0.6482], ["O", 0.1677, 0.3384, 0.6083], ["Ge", 0.3675, 0.8919, 0.8442], ["O", 0.5522, 0.3496, 0.7548], ["O", 0.2722, 0.171, 0.7652], ["O", 0.1098, 0.5442, 0.8563], ["N", 0.8374, 0.7883, 0.7109], ["O", 0.7007, 0.065, 0.7649], ["O", 0.3323, 0.2053, 0.6103], ["O", 0.0789, 0.3052, 0.8837], ["B", 0.6426, 0.0886, 0.9474], ["O", 0.1014, 0.5489, 0.92], ["Ge", 0.1801, 0.1661, 0.9502], ["Ge", 0.5439, 0.4867, 0.7354], ["B", 0.106, 0.0315, 0.897], ["Ge", 0.7246, 0.5374, 0.9378], ["O", 0.9492, 0.1694, 0.7523], ["N", 0.4072, 0.042, 0.8683], ["B", 0.7427, 0.7894, 0.7387], ["Ge", 0.1948, 0.4772, 0.6344], ["O", 0.6652, 0.0653, 0.7097], ["O", 0.2609, 0.4591, 0.8382], ["Ge", 0.5577, 0.0033, 0.7401], ["O", 0.4862, 0.9199, 0.663], ["O", 0.3207, 0.6326, 0.6118], ["N", 0.0768, 0.7722, 0.6663], ["O", 0.7777, 0.1589, 0.9614], ["B", 0.5945, 0.6267, 0.7853], ["Ge", 0.68, 0.6664, 0.626], ["N", 0.6033, 0.7484, 0.8021], ["Ge", 0.4351, 0.4873, 0.8356], ["O", 0.9937, 0.0175, 0.6122], ["N", 0.203, 0.167, 0.9124], ["O", 0.3292, 0.1674, 0.9663]]}, "definitions": "The barrier for holes is the channel's valence edge less the insulator's, and that for electrons is the insulator's conduction edge less the channel's. By our own rule, the glass's valence edge passes over one filled level for every 20 anions, which in oxides usually puts it 0.2 to 0.7 eV under the highest, and with nitrogen can put it further. Its conduction edge passes over up to as many empty levels that are spread over fewer than ten atoms.", "notes_on_the_results": {"why_null": "Most of this design's stacks have no gap, so charge can cross their interfaces and pin the line-up. The mean barriers are left null, as are those of each stack with no gap."}, "run_times": ["r²SCAN and HSE06 on the channel's crystal (8 atoms): 8 s on 16 vCPUs (Intel Xeon).", "melt, quench and vibrations of the glass with PET-MAD, 6 runs (123 atoms): 2,557 to 3,940 s each on 4 vCPUs (AMD EPYC).", "r²SCAN relaxation of the glass in the DFT code, 6 runs (123 atoms): 211 to 598 s each on 16 vCPUs (Intel Xeon).", "levels of the glass in the DFT code, once with HSE06 and twice with dielectric-dependent PBE0, 6 runs (123 atoms): 546 to 910 s each on 16 vCPUs (Intel Xeon).", "melt and quench of the insulator on the channel with PET-MAD, 10 runs (301 atoms): 1,029 to 2,739 s each on 16 vCPUs (AMD EPYC, Intel Xeon).", "r²SCAN relaxation of the stack in the DFT code, 10 runs (397 atoms): 210 to 754 s each on 16 vCPUs (Intel Xeon)."]}